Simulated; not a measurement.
{"series": "H replaced by X (9.2 per nm², or 3/4 for each (1×1) cell of the unreconstructed face), on 4H-SiC(000-1), with one H on each top C atom", "what_changes": "the halogen X", "about": "These values are gathered from the members' own records, and the series may have further members that aren't given here. A pair of members is compared in the methods that have both. The methods disagree on it if two put it in opposite orders, each by more than any stated margin, and it's otherwise too close to tell if one is within that margin. Signs are counted likewise. A percentage is null where the mean size is within the margin. Agreement between methods doesn't show that they're right.", "quantities": [{"quantity": "the mean energy of H(surface) + HX(g) → X(surface) + H₂(g), in eV", "methods_and_checks": ["r²SCAN+rVV10, on the lowest structures that a search on learned potentials and DFT's relaxations found. A mean or a change counts from the starting surface. RPBE, rev-vdW-DF2 and HSE06 are single points on the r²SCAN+rVV10 structures and lattice, and of those only rev-vdW-DF2 has dispersion. The cell keeps the untreated lattice, so a modified layer can be strained. Energies have no zero-point, thermal or spin–orbit terms, and none is a barrier. Against measurements, r²SCAN+rVV10 overbound atoms on metals by a mean 12% of their bonds (28% for halogens), where RPBE erred by 5%, and its shifts of levels were off by 38%. Both missed our marks. No binding energy was checked on a semiconductor."], "members": [{"member": "F", "note": "Back bonds broken in the cell, besides those of the atoms that were exchanged: 12. Added atoms that lie beneath a neighbour: 0. Atoms other than H, N, O, S and halogens that lie over 1.2 Å from the starting places that they best match: 12 C (up to 2.0 Å) and 12 Si (up to 1.8 Å). With so many moved, another matching of the atoms could give far fewer broken and new bonds. New bonds among the surface's own atoms: 12 C–C. Its own record lists a doubt.", "r²SCAN+rVV10": 0.3, "RPBE": 0.5, "rev-vdW-DF2": 0.22, "HSE06": 0.55}, {"member": "Cl", "note": "Back bonds broken in the cell, besides those of the atoms that were exchanged: 27. Added atoms that lie beneath a neighbour: 0. Atoms other than H, N, O, S and halogens that lie over 1.2 Å from the starting places that they best match: 12 C (up to 2.0 Å) and 12 Si (up to 1.8 Å). With so many moved, another matching of the atoms could give far fewer broken and new bonds. New bonds among the surface's own atoms: 12 C–C and 15 C–Si.", "r²SCAN+rVV10": 0.96, "RPBE": 1.32, "rev-vdW-DF2": 0.79, "HSE06": 1.24}, {"member": "Br", "note": "Back bonds broken in the cell, besides those of the atoms that were exchanged: 27. Added atoms that lie beneath a neighbour: 0. Atoms other than H, N, O, S and halogens that lie over 1.2 Å from the starting places that they best match: 12 C (up to 2.0 Å) and 12 Si (up to 1.8 Å). With so many moved, another matching of the atoms could give far fewer broken and new bonds. New bonds among the surface's own atoms: 12 C–C and 15 C–Si.", "r²SCAN+rVV10": 1.32, "RPBE": 1.74, "rev-vdW-DF2": 1.15, "HSE06": 1.61}, {"member": "I", "note": "The added atoms lie on the surface, and break none of its back bonds. Its own record lists a doubt.", "r²SCAN+rVV10": 1.69, "RPBE": 2.21, "rev-vdW-DF2": 1.54, "HSE06": 2.05}], "agreement": {"margin": 0.03, "all methods": {"on_each_member's_sign": {"agree": 4, "disagree": 0}, "on_each_pair's_order": {"agree": 6, "disagree": 0}}, "RPBE against r²SCAN+rVV10": {"on_each_member's_sign": {"agree": 4, "disagree": 0}, "on_each_pair's_order": {"agree": 6, "disagree": 0}, "mean_difference": 0.375, "mean_absolute_difference_as_percent_of_the_mean_size": 35.1, "mean_absolute_difference_in_changes_between_members_as_percent_of_their_mean_size": 22.5}, "rev-vdW-DF2 against r²SCAN+rVV10": {"on_each_member's_sign": {"agree": 4, "disagree": 0}, "on_each_pair's_order": {"agree": 6, "disagree": 0}, "mean_difference": -0.142, "mean_absolute_difference_as_percent_of_the_mean_size": 13.3, "mean_absolute_difference_in_changes_between_members_as_percent_of_their_mean_size": 6.4}, "HSE06 against r²SCAN+rVV10": {"on_each_member's_sign": {"agree": 4, "disagree": 0}, "on_each_pair's_order": {"agree": 6, "disagree": 0}, "mean_difference": 0.295, "mean_absolute_difference_as_percent_of_the_mean_size": 27.6, "mean_absolute_difference_in_changes_between_members_as_percent_of_their_mean_size": 7.5}}}, {"quantity": "the rise of the vacuum level over the slab's inside, in eV", "methods_and_checks": [{"for": ["F", "Cl", "Br"], "about": "r²SCAN+rVV10, on the lowest structures that a search on learned potentials and DFT's relaxations found. A mean or a change counts from the starting surface. RPBE, rev-vdW-DF2 and HSE06 are single points on the r²SCAN+rVV10 structures and lattice, and of those only rev-vdW-DF2 has dispersion. The cell keeps the untreated lattice, so a modified layer can be strained. Energies have no zero-point, thermal or spin–orbit terms, and none is a barrier. Against measurements, r²SCAN+rVV10 overbound atoms on metals by a mean 12% of their bonds (28% for halogens), where RPBE erred by 5%, and its shifts of levels were off by 38%. Both missed our marks. No binding energy was checked on a semiconductor. A rebuilt layer's shift of levels depends on the structure that its search ended in, which all the methods share. In 76 such layers a second search moved it by a mean 22% (0.24 eV) in r²SCAN+rVV10, and by up to 2 eV, with a change of sign. It moved 78 plain overlayers' shifts by a mean 4%, and seven of those by 0.05 to 0.5 eV."}, {"for": ["I"], "about": "r²SCAN+rVV10, on the lowest structures that a search on learned potentials and DFT's relaxations found. A mean or a change counts from the starting surface. RPBE, rev-vdW-DF2 and HSE06 are single points on the r²SCAN+rVV10 structures and lattice, and of those only rev-vdW-DF2 has dispersion. The cell keeps the untreated lattice, so a modified layer can be strained. Energies have no zero-point, thermal or spin–orbit terms, and none is a barrier. Against measurements, r²SCAN+rVV10 overbound atoms on metals by a mean 12% of their bonds (28% for halogens), where RPBE erred by 5%, and its shifts of levels were off by 38%. Both missed our marks. No binding energy was checked on a semiconductor."}], "members": [{"member": "F", "note": "Its own record lists a doubt.", "r²SCAN+rVV10": 3.72, "RPBE": 3.61, "rev-vdW-DF2": 3.57, "HSE06": 3.86}, {"member": "Cl", "r²SCAN+rVV10": 2.7, "RPBE": 2.6, "rev-vdW-DF2": 2.55, "HSE06": 2.77}, {"member": "Br", "r²SCAN+rVV10": 2.4, "RPBE": 2.24, "rev-vdW-DF2": 2.21, "HSE06": 2.44}, {"member": "I", "note": "Its own record lists a doubt.", "r²SCAN+rVV10": 1.25, "RPBE": 1.1, "rev-vdW-DF2": 1.11, "HSE06": 1.18}], "agreement": {"margin": 0.03, "all methods": {"on_each_member's_sign": {"agree": 4, "disagree": 0}, "on_each_pair's_order": {"agree": 6, "disagree": 0}}, "RPBE against r²SCAN+rVV10": {"on_each_member's_sign": {"agree": 4, "disagree": 0}, "on_each_pair's_order": {"agree": 6, "disagree": 0}, "mean_difference": -0.13, "mean_absolute_difference_as_percent_of_the_mean_size": 5.2, "mean_absolute_difference_in_changes_between_members_as_percent_of_their_mean_size": 2.9}, "rev-vdW-DF2 against r²SCAN+rVV10": {"on_each_member's_sign": {"agree": 4, "disagree": 0}, "on_each_pair's_order": {"agree": 6, "disagree": 0}, "mean_difference": -0.158, "mean_absolute_difference_as_percent_of_the_mean_size": 6.3, "mean_absolute_difference_in_changes_between_members_as_percent_of_their_mean_size": 1.9}, "HSE06 against r²SCAN+rVV10": {"on_each_member's_sign": {"agree": 4, "disagree": 0}, "on_each_pair's_order": {"agree": 6, "disagree": 0}, "mean_difference": 0.045, "mean_absolute_difference_as_percent_of_the_mean_size": 3.2, "mean_absolute_difference_in_changes_between_members_as_percent_of_their_mean_size": 8.6}}}, {"quantity": "the energy to take off SiX(g), in eV", "methods_and_checks": ["r²SCAN+rVV10. Each value is one local removal from the lowest structure that a search found, with ligands from within 5 Å. What stays behind was only relaxed, so a value is an upper bound, and can jump by several eV between members with the atom that was within reach and how well its hole heals. All the methods share those structures, so their agreement doesn't make such a jump a trend in etching. None has been checked against a measurement. RPBE, rev-vdW-DF2 and HSE06 are single points on the r²SCAN+rVV10 structures and lattice, and of those only rev-vdW-DF2 has dispersion. The cell keeps the untreated lattice, so a modified layer can be strained. Energies have no zero-point, thermal or spin–orbit terms, and none is a barrier."], "members": [{"member": "F", "note": "Bonds cut: 3 C–Si. It had 1 of its 1 ligand already. Its own record lists a doubt.", "r²SCAN+rVV10": 7.67, "RPBE": 6.3, "rev-vdW-DF2": 7.17, "HSE06": 7.53}, {"member": "Cl", "note": "Bonds cut: 3 C–Si. It had 1 of its 1 ligand already.", "r²SCAN+rVV10": 6.51, "RPBE": 4.69, "rev-vdW-DF2": 6.12, "HSE06": 6.25}, {"member": "Br", "note": "Bonds cut: 3 C–Si, 1 Si–H and 1 Si–Br. It had none of its 1 ligand, and took 1 from other atoms.", "r²SCAN+rVV10": 4.53, "RPBE": 2.56, "rev-vdW-DF2": 4.15, "HSE06": 4.15}], "agreement": {"margin": 0.03, "all methods": {"on_each_member's_sign": {"agree": 3, "disagree": 0}, "on_each_pair's_order": {"agree": 3, "disagree": 0}}, "RPBE against r²SCAN+rVV10": {"on_each_member's_sign": {"agree": 3, "disagree": 0}, "on_each_pair's_order": {"agree": 3, "disagree": 0}, "mean_difference": -1.72, "mean_absolute_difference_as_percent_of_the_mean_size": 27.6, "mean_absolute_difference_in_changes_between_members_as_percent_of_their_mean_size": 19.1}, "rev-vdW-DF2 against r²SCAN+rVV10": {"on_each_member's_sign": {"agree": 3, "disagree": 0}, "on_each_pair's_order": {"agree": 3, "disagree": 0}, "mean_difference": -0.423, "mean_absolute_difference_as_percent_of_the_mean_size": 6.8, "mean_absolute_difference_in_changes_between_members_as_percent_of_their_mean_size": 3.8}, "HSE06 against r²SCAN+rVV10": {"on_each_member's_sign": {"agree": 3, "disagree": 0}, "on_each_pair's_order": {"agree": 3, "disagree": 0}, "mean_difference": -0.26, "mean_absolute_difference_as_percent_of_the_mean_size": 4.2, "mean_absolute_difference_in_changes_between_members_as_percent_of_their_mean_size": 7.6}}}, {"quantity": "the energy to take off SiX₄(g), in eV", "methods_and_checks": ["r²SCAN+rVV10. Each value is one local removal from the lowest structure that a search found, with ligands from within 5 Å. What stays behind was only relaxed, so a value is an upper bound, and can jump by several eV between members with the atom that was within reach and how well its hole heals. All the methods share those structures, so their agreement doesn't make such a jump a trend in etching. None has been checked against a measurement. RPBE, rev-vdW-DF2 and HSE06 are single points on the r²SCAN+rVV10 structures and lattice, and of those only rev-vdW-DF2 has dispersion. The cell keeps the untreated lattice, so a modified layer can be strained. Energies have no zero-point, thermal or spin–orbit terms, and none is a barrier."], "members": [{"member": "F", "note": "Bonds cut: 3 C–Si and 3 Si–F. It had 1 of its 4 ligands, and took 3 from other atoms. Its own record lists a doubt.", "r²SCAN+rVV10": 8.83, "RPBE": 7.3, "rev-vdW-DF2": 8.5, "HSE06": 8.63}, {"member": "Cl", "note": "Bonds cut: 3 Si–Cl and 3 C–Si. It had 1 of its 4 ligands, and took 3 from other atoms. Its own record lists a doubt.", "r²SCAN+rVV10": 7.16, "RPBE": 4.16, "rev-vdW-DF2": 6.95, "HSE06": 6.48}, {"member": "Br", "note": "Bonds cut: 3 Si–Br and 3 C–Si. It had 1 of its 4 ligands, and took 3 from other atoms. Its own record lists a doubt.", "r²SCAN+rVV10": 4.26, "RPBE": 0.88, "rev-vdW-DF2": 4.1, "HSE06": 3.58}, {"member": "I", "note": "Bonds cut: 4 C–I and 4 C–Si. It had none of its 4 ligands, and took 4 from other atoms. Its own record lists a doubt.", "r²SCAN+rVV10": -2.88, "RPBE": -6.59, "rev-vdW-DF2": -2.7, "HSE06": -3.95}], "agreement": {"margin": 0.03, "all methods": {"on_each_member's_sign": {"agree": 4, "disagree": 0}, "on_each_pair's_order": {"agree": 6, "disagree": 0}}, "RPBE against r²SCAN+rVV10": {"on_each_member's_sign": {"agree": 4, "disagree": 0}, "on_each_pair's_order": {"agree": 6, "disagree": 0}, "mean_difference": -2.91, "mean_absolute_difference_as_percent_of_the_mean_size": 50.2, "mean_absolute_difference_in_changes_between_members_as_percent_of_their_mean_size": 18.2}, "rev-vdW-DF2 against r²SCAN+rVV10": {"on_each_member's_sign": {"agree": 4, "disagree": 0}, "on_each_pair's_order": {"agree": 6, "disagree": 0}, "mean_difference": -0.13, "mean_absolute_difference_as_percent_of_the_mean_size": 3.8, "mean_absolute_difference_in_changes_between_members_as_percent_of_their_mean_size": 4.2}, "HSE06 against r²SCAN+rVV10": {"on_each_member's_sign": {"agree": 4, "disagree": 0}, "on_each_pair's_order": {"agree": 6, "disagree": 0}, "mean_difference": -0.657, "mean_absolute_difference_as_percent_of_the_mean_size": 11.4, "mean_absolute_difference_in_changes_between_members_as_percent_of_their_mean_size": 6.9}}}, {"quantity": "the energy to take off CX₄(g), in eV", "methods_and_checks": ["r²SCAN+rVV10. Each value is one local removal from the lowest structure that a search found, with ligands from within 5 Å. What stays behind was only relaxed, so a value is an upper bound, and can jump by several eV between members with the atom that was within reach and how well its hole heals. All the methods share those structures, so their agreement doesn't make such a jump a trend in etching. None has been checked against a measurement. RPBE, rev-vdW-DF2 and HSE06 are single points on the r²SCAN+rVV10 structures and lattice, and of those only rev-vdW-DF2 has dispersion. The cell keeps the untreated lattice, so a modified layer can be strained. Energies have no zero-point, thermal or spin–orbit terms, and none is a barrier."], "members": [{"member": "F", "note": "Bonds cut: 3 C–Si, 1 C–C and 4 Si–F. It had none of its 4 ligands, and took 4 from other atoms. Its own record lists a doubt.", "r²SCAN+rVV10": 14.26, "RPBE": 12.0, "rev-vdW-DF2": 13.32, "HSE06": 13.55}, {"member": "Cl", "note": "Bonds cut: 4 Si–Cl, 1 C–C and 3 C–Si. It had none of its 4 ligands, and took 4 from other atoms.", "r²SCAN+rVV10": 11.87, "RPBE": 8.32, "rev-vdW-DF2": 10.79, "HSE06": 10.85}, {"member": "Br", "note": "Bonds cut: 3 C–Si, 1 C–C and 4 Si–Br. It had none of its 4 ligands, and took 4 from other atoms.", "r²SCAN+rVV10": 8.84, "RPBE": 4.97, "rev-vdW-DF2": 7.82, "HSE06": 7.89}, {"member": "I", "note": "Bonds cut: 3 C–I and 3 C–Si. It had 1 of its 4 ligands, and took 3 from other atoms. Its own record lists a doubt.", "r²SCAN+rVV10": 0.37, "RPBE": -3.11, "rev-vdW-DF2": 0.41, "HSE06": -0.55}], "agreement": {"margin": 0.03, "all methods": {"on_each_member's_sign": {"agree": 3, "disagree": 1}, "on_each_pair's_order": {"agree": 6, "disagree": 0}}, "RPBE against r²SCAN+rVV10": {"on_each_member's_sign": {"agree": 3, "disagree": 1}, "on_each_pair's_order": {"agree": 6, "disagree": 0}, "mean_difference": -3.29, "mean_absolute_difference_as_percent_of_the_mean_size": 37.2, "mean_absolute_difference_in_changes_between_members_as_percent_of_their_mean_size": 11.0}, "rev-vdW-DF2 against r²SCAN+rVV10": {"on_each_member's_sign": {"agree": 4, "disagree": 0}, "on_each_pair's_order": {"agree": 6, "disagree": 0}, "mean_difference": -0.75, "mean_absolute_difference_as_percent_of_the_mean_size": 8.7, "mean_absolute_difference_in_changes_between_members_as_percent_of_their_mean_size": 7.7}, "HSE06 against r²SCAN+rVV10": {"on_each_member's_sign": {"agree": 3, "disagree": 1}, "on_each_pair's_order": {"agree": 6, "disagree": 0}, "mean_difference": -0.9, "mean_absolute_difference_as_percent_of_the_mean_size": 10.2, "mean_absolute_difference_in_changes_between_members_as_percent_of_their_mean_size": 2.1}}}]}